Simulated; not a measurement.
{"formula": "MnNiRuGe", "space_group": "F-43m", "property": "magnetic moments under pressure", "method": {"name": "r²SCAN, from cells of slightly less and more volume with the shape and atoms relaxed, at 0 K", "program": "dft", "known_error": "In our tests of r²SCAN on three strongly magnetic metals, the net moment's fall with pressure was within 12% of the measured one in two of them, but three times too small in YFe₂, and in 29 crystals whose d ln m/d ln V was 1 or more, another meta-GGA found no magnetic order in half, and typically differed by a factor of two in the rest."}, "notes": ["The remaining notes are on the crystal's structure and ground state.", "r²SCAN can give a metal moments that are too large, or that the real one lacks, and can choose the wrong order."], "values": {"log_moment_slope_with_log_volume": 0.23, "hydrostatic_bulk_modulus_GPa": 202}, "structure": {"cell": {"a": 5.91}, "sites": [["Mn", "4a", 0, 0, 0], ["Ni", "4c", 0.25, 0.25, 0.25], ["Ru", "4d", 0.75, 0.75, 0.75], ["Ge", "4b", 0.5, 0.5, 0.5]], "relaxed_in": "r²SCAN", "starting_structure": "a calculated one from the Open Quantum Materials Database"}, "ground_state": {"method": "r²SCAN", "program": "dft", "energy_above_hull_meV_per_atom": 44, "magnetic_order": "ferromagnetic"}, "notes_on_the_results": {"notes": ["With 2% less and more volume (steps of 0.02 in ln V), and the shape and atoms relaxed, in the same magnetic order, the pressure changes by +4.23 and −3.85 GPa, which is a bulk modulus of 202 GPa.", "The integral of the spin density's size, which is 1.34 μB per atom, changes by −0.49% when squeezed and by +0.43% when stretched, so d ln m/d ln V is 0.23. The net moment changes by −0.008 and +0.004 μB per formula unit."]}, "run_times": {"this_property": ["r²SCAN relaxation in a fixed cell, 3 runs (4 atoms, 16×16×16 k-mesh, spin-polarised, 1 step): 10 to 17 s each on 16 vCPUs (Intel Xeon), summing to 43 s."]}}